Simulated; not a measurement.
{"material": "amorphous SiO₂/largely crystalline HfO₂ with an oxide layer of 75% Sr and 25% Ti", "family": "dipole layers between amorphous silica and largely crystalline hafnia", "design": {"dopant": "Ti", "codopant": "Sr", "share": 75}, "added_cations_1e14_per_cm2": {"Sr": 5.44, "Ti": 1.81}, "method": "Learned potentials made this structure. NEP89 quenched the two films, and PET-MAD relaxed them, and then, with every mass set to 25 u, melted the middle of the stack at 5000 K, held it at 3200 K for 4.5 ps, cooled it to 1400 K in 9 ps and then to 100 K, and relaxed it. r²SCAN at 500 eV (PAW, Γ point, dipole correction) then relaxed it for up to 12 steps, towards 0.12 eV/Å. Atoms tagged 0 stayed where the potentials put them, and those tagged 2 moved as one body. The undoped stacks' and crystalline oxides' values were calculated beforehand in the DFT code, with the same PAW files. A threshold shift is the vacuum step of a blank, which is the same stack with a layer of HfO₂, less this stack's.", "check_against_measurements": "This method missed its check: for six elements, differences between mean shifts were 0.32 V off, where 0.25 was allowed and predicting no change gives 0.44. That supports a large change's direction, and not its size. The other quantities are unchecked. Measured with Sr alone, in other stacks: the most negative of five caps of unknown dose (Kirsch et al., Applied Physics Letters, 2008), whose shifts were 0.25 to 0.6 V in size (Sivasubramani et al., VLSI Symposium 2007). Measured with Ti alone, in other stacks: about +0.25 V for 1 nm of its oxide (Maeng et al., Applied Physics Letters 96, 082905, 2010).", "limits": "There is no silicon channel, gate metal or fixed charge, and the layer was put at the interface by hand. The potentials have no explicit long-range electrostatics. PET-MAD's energies favour large dipoles more than r²SCAN's do, so it probably exaggerates differences between layers. The slab's free faces can set its gap. The melt's height is fixed by an assumed volume for each oxide, which the added thickness mostly repeats.", "note": "This is one small glass. Its step scatters from glass to glass by 0.6 to 1.2 V, depending on the layer, so only the mean of many is a prediction. A state's shares are as the DFT code divides it among the atoms, and another division would give other shares.", "zero_of_the_shifts": "The blank only adds HfO₂ to HfO₂, which should shift nothing, yet its vacuum step lies 0.26 ± 0.05 V from that of the stack with no layer, for an unknown cause. So the zero of these shifts is unsure by about that much, and those from the blank were mostly more negative than the measured ones.", "threshold_shift_of_all_cells_V": {"mean": -0.927, "standard_error": 0.08, "cells": 128, "mean_from_the_stack_with_no_layer": -0.662}, "r2SCAN": {"vacuum_step_hafnia_less_silica_eV": -0.583, "slab_gap_eV": 4.083, "highest_filled_state_shares": {"O": 0.95, "Si": 0.0, "Hf": 0.05, "Sr": 0.0, "Ti": 0.0}, "lowest_empty_state_shares": {"O": 0.35, "Si": 0.01, "Hf": 0.08, "Sr": 0.12, "Ti": 0.44}, "threshold_shift_V": -1.119, "largest_force_left_eV_per_angstrom": 0.119, "dopants": {"Sr": {"effective_coordination_number": 4.6, "oxygen_bond_angstrom": 2.469, "share_of_its_oxygens_on_Si": 0.39, "share_of_its_oxygens_on_Hf": 0.56}, "Ti": {"effective_coordination_number": 4.14, "oxygen_bond_angstrom": 1.865, "share_of_its_oxygens_on_Si": 0.11, "share_of_its_oxygens_on_Hf": 0.78}}, "Si_O_Si_bridges": 45, "oxygens_on_one_Si": 6, "O_O_bonds": 0}, "structure_from_the_learned_potentials": {"cell_angstrom": [10.5, 10.5, 29.0], "elements": "O O O O O Si Si Si Si O Si Si O O O O O O O O Si Si O O Si Si O O O O Si O O Si Si O O Si O O Si Si Si Si O Si O O O O O O Si Si O O O Si O O O O O Si O O O O O Si O O Hf O Hf Hf Hf Hf O O O O O O O O O O O Hf O O O O O O O O O O O O O O Hf Hf Hf O O O O O Hf Hf Hf O O O O O Hf Hf Hf Hf Hf Hf O Hf O Hf Hf O O O O O Hf Hf O O Hf O O O Sr O O O O O Sr O Sr O Sr Sr Ti Sr Ti O O O", "tags": "011010011110010011100101011000111100001111111011100001110000000000111001221111211121211221222121121212211212212121211212122122221122111121222112111111111111111111", "positions_angstrom": [[1.5, 6.109, 8.591], [9.568, 1.742, 12.057], [9.665, 9.544, 11.757], [9.453, 1.032, 5.264], [9.602, 6.904, 12.092], [4.208, 8.184, 6.269], [9.647, 2.476, 6.059], [9.138, 5.77, 13.12], [0.018, 8.174, 11.633], [3.914, 9.089, 10.712], [8.087, 4.738, 9.441], [3.072, 6.487, 8.457], [7.533, 4.379, 7.96], [9.618, 4.248, 12.637], [8.498, 3.562, 5.645], [2.8, 2.696, 7.583], [2.377, 1.643, 9.918], [0.612, 3.384, 10.662], [5.143, 4.881, 12.442], [9.347, 2.106, 7.622], [7.524, 4.675, 6.374], [9.688, 3.213, 11.358], [7.769, 8.031, 7.703], [2.734, 4.657, 13.824], [6.704, 9.218, 7.732], [0.054, 6.734, 8.918], [7.48, 5.738, 13.019], [3.265, 4.152, 5.499], [8.193, 6.123, 5.989], [9.105, 8.671, 5.463], [2.061, 2.748, 11.095], [7.484, 0.247, 12.003], [9.083, 0.583, 9.776], [5.994, 0.522, 12.547], [9.963, 10.041, 5.775], [0.976, 9.902, 5.256], [5.645, 8.907, 6.547], [2.952, 1.328, 8.448], [5.265, 9.802, 13.246], [1.984, 1.92, 12.45], [6.341, 5.791, 11.839], [4.206, 7.503, 11.112], [8.93, 0.393, 11.37], [3.488, 5.044, 12.47], [9.414, 5.672, 9.38], [2.338, 2.895, 6.026], [5.96, 1.795, 13.569], [3.877, 6.631, 9.822], [6.942, 5.384, 10.39], [3.351, 7.867, 7.622], [0.69, 3.065, 5.894], [9.98, 10.101, 7.397], [4.397, 5.188, 6.137], [4.903, 10.23, 9.911], [5.975, 9.242, 9.208], [3.322, 6.702, 12.237], [5.934, 4.643, 5.934], [2.359, 10.478, 5.871], [3.961, 5.355, 7.705], [3.424, 9.337, 5.449], [2.252, 0.192, 7.503], [2.692, 1.472, 5.276], [4.458, 0.77, 8.711], [8.807, 7.499, 6.596], [10.143, 7.243, 7.459], [4.354, 6.725, 5.522], [0.285, 7.875, 10.047], [8.515, 3.407, 10.278], [5.198, 0.773, 11.117], [9.003, 0.622, 8.179], [7.481, 0.161, 7.749], [1.204, 8.411, 12.648], [3.976, 5.021, 23.315], [5.126, 3.27, 23.74], [8.157, 8.501, 19.563], [5.649, 3.211, 18.486], [0.349, 6.792, 18.561], [0.286, 10.225, 18.256], [10.376, 3.28, 23.744], [1.527, 10.23, 20.085], [1.873, 5.476, 17.971], [1.01, 3.304, 16.631], [2.684, 3.278, 23.691], [9.382, 6.778, 19.958], [5.446, 5.021, 21.926], [6.868, 3.302, 20.116], [9.78, 5.026, 18.065], [5.445, 8.523, 21.924], [10.372, 10.279, 23.739], [5.642, 10.39, 18.361], [7.93, 10.277, 23.69], [7.972, 8.527, 21.732], [5.447, 1.524, 21.921], [6.851, 10.238, 20.067], [2.681, 10.274, 23.687], [4.48, 4.897, 18.138], [3.376, 1.548, 15.23], [2.725, 1.53, 21.732], [9.889, 1.646, 18.132], [2.723, 8.528, 21.727], [1.618, 6.792, 20.143], [5.123, 10.273, 23.737], [5.121, 6.771, 23.739], [6.982, 1.563, 18.199], [5.723, 6.607, 18.236], [1.311, 10.28, 22.214], [3.028, 1.532, 19.628], [7.974, 5.026, 21.734], [10.372, 6.776, 23.74], [6.646, 8.524, 18.106], [7.929, 6.78, 23.69], [4.13, 3.27, 19.925], [6.564, 3.274, 22.214], [8.372, 1.554, 19.639], [1.314, 3.28, 22.216], [4.18, 10.318, 19.9], [9.399, 3.306, 19.887], [7.976, 1.529, 21.733], [6.865, 6.729, 20.027], [7.933, 3.277, 23.691], [3.016, 5.098, 19.581], [3.974, 8.522, 23.312], [9.224, 8.526, 23.318], [8.338, 4.996, 19.671], [6.56, 6.773, 22.215], [9.227, 5.026, 23.318], [2.68, 6.778, 23.683], [3.979, 1.523, 23.315], [9.571, 8.368, 17.95], [2.775, 10.456, 16.408], [6.562, 10.275, 22.214], [0.195, 8.528, 21.928], [4.413, 1.604, 18.045], [9.318, 10.22, 19.71], [4.107, 6.972, 19.47], [7.033, 4.934, 18.102], [9.228, 1.529, 23.319], [2.972, 8.675, 19.548], [0.197, 1.532, 21.928], [2.725, 5.023, 21.73], [1.309, 6.777, 22.211], [1.958, 0.977, 18.02], [5.651, 3.224, 16.179], [0.195, 5.027, 21.926], [2.856, 10.196, 12.805], [9.559, 5.98, 14.631], [3.013, 4.071, 11.225], [0.756, 10.226, 16.178], [5.748, 7.3, 11.615], [5.705, 6.47, 16.251], [3.273, 4.397, 16.156], [1.6, 3.302, 19.729], [0.718, 8.082, 15.015], [2.916, 9.083, 14.985], [5.256, 8.498, 15.197], [7.428, 4.961, 15.715], [5.239, 1.689, 15.297], [0.882, 2.874, 14.307], [0.299, 3.345, 18.253], [5.716, 0.199, 16.152], [1.575, 8.459, 18.081], [4.005, 9.258, 17.633]]}, "structure_after_r2SCAN": {"cell_angstrom": [10.5, 10.5, 29.0], "elements": "O O O O O Si Si Si Si O Si Si O O O O O O O O Si Si O O Si Si O O O O Si O O Si Si O O Si O O Si Si Si Si O Si O O O O O O Si Si O O O Si O O O O O Si O O O O O Si O O Hf O Hf Hf Hf Hf O O O O O O O O O O O Hf O O O O O O O O O O O O O O Hf Hf Hf O O O O O Hf Hf Hf O O O O O Hf Hf Hf Hf Hf Hf O Hf O Hf Hf O O O O O Hf Hf O O Hf O O O Sr O O O O O Sr O Sr O Sr Sr Ti Sr Ti O O O", "tags": "011010011110010011100101011000111100001111111011100001110000000000111001221111211121211221222121121212211212212121211212122122221122111121222112111111111111111111", "positions_angstrom": [[1.5, 6.109, 8.591], [9.5, 1.832, 12.087], [9.9, 9.71, 11.774], [9.453, 1.032, 5.264], [9.522, 7.082, 12.026], [4.208, 8.184, 6.269], [9.647, 2.476, 6.059], [9.135, 5.908, 13.046], [0.076, 8.248, 11.597], [3.914, 9.084, 10.727], [8.111, 4.759, 9.43], [3.072, 6.487, 8.457], [7.533, 4.379, 7.96], [9.636, 4.416, 12.57], [8.498, 3.562, 5.645], [2.8, 2.696, 7.583], [2.352, 1.602, 9.907], [0.627, 3.355, 10.69], [5.215, 4.83, 12.323], [9.347, 2.106, 7.622], [7.524, 4.675, 6.374], [9.696, 3.288, 11.391], [7.769, 8.031, 7.703], [2.936, 4.482, 13.803], [6.704, 9.218, 7.732], [0.066, 6.754, 8.919], [7.479, 5.812, 12.977], [3.265, 4.152, 5.499], [8.193, 6.123, 5.989], [9.105, 8.671, 5.463], [2.059, 2.689, 11.108], [7.557, 0.149, 12.001], [9.09, 0.6, 9.773], [6.068, 0.523, 12.506], [9.963, 10.041, 5.775], [0.976, 9.902, 5.256], [5.645, 8.907, 6.547], [2.952, 1.328, 8.448], [5.326, 9.809, 13.2], [2.013, 1.834, 12.446], [6.363, 5.825, 11.781], [4.19, 7.48, 11.121], [8.991, 0.454, 11.378], [3.566, 4.942, 12.415], [9.44, 5.688, 9.376], [2.338, 2.895, 6.026], [6.046, 1.811, 13.507], [3.878, 6.637, 9.813], [6.972, 5.464, 10.332], [3.351, 7.867, 7.622], [0.69, 3.065, 5.894], [9.98, 10.101, 7.397], [4.397, 5.188, 6.137], [4.904, 10.216, 9.908], [5.96, 9.22, 9.193], [3.344, 6.601, 12.22], [5.934, 4.643, 5.934], [2.359, 10.478, 5.871], [3.961, 5.355, 7.705], [3.424, 9.337, 5.449], [2.252, 0.192, 7.503], [2.692, 1.472, 5.276], [4.458, 0.77, 8.711], [8.807, 7.499, 6.596], [10.143, 7.243, 7.459], [4.354, 6.725, 5.522], [0.304, 7.929, 10.008], [8.532, 3.447, 10.281], [5.277, 0.769, 11.078], [9.003, 0.622, 8.179], [7.481, 0.161, 7.749], [1.291, 8.327, 12.609], [4.26, 5.248, 23.22], [5.41, 3.497, 23.645], [8.46, 8.725, 19.479], [5.878, 3.412, 18.383], [0.641, 7.043, 18.484], [0.54, 10.474, 18.174], [10.659, 3.507, 23.649], [1.804, 10.461, 19.984], [2.213, 5.86, 17.872], [1.429, 3.63, 16.684], [2.967, 3.505, 23.596], [9.665, 7.02, 19.871], [5.73, 5.249, 21.831], [7.132, 3.535, 20.005], [10.107, 5.276, 18.023], [5.729, 8.75, 21.828], [10.656, 10.506, 23.644], [5.957, 10.592, 18.272], [8.214, 10.504, 23.594], [8.256, 8.754, 21.637], [5.73, 1.752, 21.826], [7.137, 10.457, 19.963], [2.965, 10.502, 23.591], [4.758, 5.127, 18.084], [3.581, 1.226, 15.138], [3.009, 1.757, 21.636], [10.176, 1.878, 18.022], [3.007, 8.756, 21.632], [1.901, 7.058, 20.051], [5.407, 10.501, 23.641], [5.404, 6.999, 23.644], [7.282, 1.797, 18.091], [5.992, 6.84, 18.183], [1.595, 10.507, 22.118], [3.292, 1.702, 19.5], [8.258, 5.253, 21.639], [10.655, 7.003, 23.645], [7.005, 8.709, 17.986], [8.213, 7.007, 23.594], [4.376, 3.459, 19.81], [6.848, 3.501, 22.119], [8.636, 1.796, 19.55], [1.598, 3.507, 22.12], [4.461, 10.508, 19.806], [9.666, 3.535, 19.806], [8.259, 1.756, 21.638], [7.152, 6.945, 19.931], [8.217, 3.504, 23.596], [3.291, 5.311, 19.491], [4.257, 8.75, 23.217], [9.508, 8.754, 23.222], [8.608, 5.231, 19.574], [6.844, 7.0, 22.12], [9.511, 5.253, 23.223], [2.963, 7.006, 23.587], [4.263, 1.75, 23.22], [9.896, 8.62, 17.864], [2.942, 10.196, 16.389], [6.846, 10.502, 22.119], [0.479, 8.756, 21.832], [4.729, 1.759, 17.991], [9.598, 10.461, 19.629], [4.418, 7.167, 19.47], [7.308, 5.17, 17.983], [9.511, 1.756, 23.223], [3.284, 8.866, 19.5], [0.481, 1.759, 21.832], [3.008, 5.251, 21.634], [1.593, 7.005, 22.116], [2.286, 1.079, 17.854], [5.718, 3.382, 16.074], [0.479, 5.255, 21.83], [2.936, 10.126, 12.867], [9.53, 6.2, 14.556], [3.048, 3.99, 11.182], [0.939, 10.36, 16.014], [5.738, 7.32, 11.601], [5.846, 6.603, 16.17], [3.617, 5.191, 15.982], [1.868, 3.538, 19.65], [0.686, 8.14, 14.951], [3.083, 8.789, 15.02], [5.648, 8.681, 15.193], [7.528, 5.024, 15.592], [5.371, 1.77, 15.26], [1.432, 2.476, 14.657], [0.578, 3.579, 18.213], [6.111, 0.388, 16.09], [1.924, 8.756, 17.943], [4.414, 9.292, 17.582]]}, "run_times": ["melt and quench of 2 cells with the learned potential PET-MAD, 64 runs (162 atoms): 2,042 to 5,028 s each on 4 vCPUs (AMD EPYC, Intel Xeon).", "r²SCAN relaxation, 128 runs (162 atoms): 118 to 1,230 s each on 16 vCPUs (AMD EPYC, Intel Xeon).", "HSE06 single point, 4 runs (162 atoms): 370 to 527 s each on 16 vCPUs (AMD EPYC)."]}